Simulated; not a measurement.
{"formula": "KCeHg2Br8", "space_group": "P-1", "property": "electric field gradients and quadrupole couplings", "method": {"name": "r²SCAN+rVV10", "program": "dft", "known_error": "These runs use the DFT code's usual PAW data, as the ground state did."}, "notes": ["The gradients are for atoms at rest. Vzz is the tensor's principal value of largest size. A coupling is the size of eQVzz/h, for the isotope's tabulated quadrupole moment Q (Stone, IAEA, INDC(NDS)-0833, 2021). A site's number counts its element's sites in the structure's order.", "Spin–orbit coupling is left out, which can move the gradients at and beside Ce and Hg. In our tests it moved some heavy elements' by next to nothing, and Bi's in Bi₂Se₃ by over half.", "We haven't compared a gradient at Hg with measurement, so the known error doesn't cover it.", "The gradients are those of the magnetic state, whose order, uneven filling of the orbitals or slight distortion can give a site a gradient or an asymmetry that the structure's symmetry forbids. Where it makes a site's atoms differ, the largest is given. An NQR line leaves out the hyperfine field of that order, which would split it.", "The remaining notes are on the crystal's structure and ground state.", "r²SCAN leaves the 4f electron of trivalent Ce at the Fermi level, which can make an insulator a metal. A partly filled 4f shell has several states in r²SCAN, and a calculation can end in one that is up to 0.1 eV per atom above the lowest.", "Beside the open 4f shell of trivalent Ce, Eu or Yb, the gap in r²SCAN+rVV10 usually opens at the 4f levels, and was 4 to 8 times too narrow in our tests on five oxides.", "r²SCAN+rVV10 can choose the wrong magnetic order, or give one to a crystal that really has none."], "caution": "Some of these results are doubtful; see the notes after them.", "structure": {"cell": {"a": 6.783, "b": 7.067, "c": 9.705, "alpha": 112.09, "beta": 91.5, "gamma": 104.48}, "sites": [["K", "1a", 0, 0, 0], ["Ce", "1b", 0, 0, 0.5], ["Hg", "2i", 0.4768, 0.2332, 0.8003], ["Br", "2i", 0.0888, 0.7267, 0.2092], ["Br", "2i", 0.1506, 0.7989, 0.6722], ["Br", "2i", 0.4228, 0.2774, 0.5538], ["Br", "2i", 0.4787, 0.2741, 0.0688]], "relaxed_in": "r²SCAN+rVV10", "starting_structure": "a calculated one from the Alexandria database"}, "values": {"sites": {"K": {"Vzz_1e21_V_per_m2": 1.07, "asymmetry": 0.74, "isotope": "39K", "quadrupole_coupling_size_MHz": 1.56, "highest_NQR_line_MHz": 0.847}, "Ce": {"Vzz_1e21_V_per_m2": null}, "Hg": {"Vzz_1e21_V_per_m2": -37.7, "asymmetry": 0.3, "Vzz_axis": "along c (towards a neighbouring Br)", "isotope": "201Hg", "quadrupole_coupling_size_MHz": 353, "highest_NQR_line_MHz": 179}, "Br1": {"Vzz_1e21_V_per_m2": 14.1, "asymmetry": 0.51, "isotope": "79Br", "quadrupole_coupling_size_MHz": 105, "highest_NQR_line_MHz": 55.0}, "Br2": {"Vzz_1e21_V_per_m2": 9.47, "asymmetry": 0.84, "isotope": "79Br", "quadrupole_coupling_size_MHz": 70.7, "highest_NQR_line_MHz": 39.3}, "Br3": {"Vzz_1e21_V_per_m2": 36.3, "asymmetry": 0.34, "isotope": "79Br", "quadrupole_coupling_size_MHz": 271, "highest_NQR_line_MHz": 138}, "Br4": {"Vzz_1e21_V_per_m2": 43.5, "asymmetry": 0.11, "isotope": "79Br", "quadrupole_coupling_size_MHz": 325, "highest_NQR_line_MHz": 163}}}, "ground_state": {"method": "r²SCAN+rVV10", "program": "dft", "energy_above_hull_meV_per_atom": 77, "magnetic_order": "ferromagnetic", "kind_of_order_is_decided_in_this_method": false}, "notes_on_the_results": {"notes": ["In 10²¹ V/m², Vzz comes out as −6.91 (asymmetry 0.64) at Ce. That isn't given as a value, since the f shell may be partly filled, and this calculation can't be relied on for which of its orbitals are filled.", "Where the asymmetry is near 1, Vzz's sign and axis say little.", "The remaining notes are on the crystal's structure and ground state.", "The crystal's relaxation moved far from the starting structure.", "The magnetic order is undecided, since the lowest states are too close to rank with confidence."]}, "run_times": {"this_property": ["r²SCAN+rVV10 single point with electric field gradients (12 atoms, 112 k-points, spin-polarised): 93 s on 16 vCPUs (Intel Xeon)."]}}